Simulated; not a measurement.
{"formula": "Sr2Ag3Au", "space_group": "Fmmm", "property": "Mössbauer parameters", "of": {"nucleus": "197Au"}, "method": {"name": "r²SCAN", "program": "dft", "known_error": "Those of linear gold(I) were 11 to 38% too small, and those of square-planar gold(III) up to 1.9 mm/s off, most of all where the measured one is near zero."}, "notes": ["Spin–orbit coupling is left out, which can move the gradients at and beside Au. In our tests it moved some heavy elements' by next to nothing, and Bi's in Bi₂Se₃ by over half.", "The line was fitted to shifts from −1.47 to +2.45 mm/s, so one outside that range may be further off."], "caution": "The crystal's structure or ground state is in some doubt; see the notes after the results.", "structure": {"cell": {"a": 8.055, "b": 9.507, "c": 16.456}, "sites": [["Sr", "8f", 0.25, 0.25, 0.25], ["Sr", "8g", 0.2473, 0, 0], ["Ag", "8i", 0, 0, 0.3342], ["Ag", "16m", 0, 0.2485, 0.417], ["Au", "8i", 0, 0, 0.1667]], "relaxed_in": "r²SCAN", "starting_structure": "a calculated one from the Alexandria database"}, "values": {"sites": {"Au": {"isomer_shift_mm_per_s": null, "quadrupole_splitting_mm_per_s": 2.24, "Vzz_1e21_V_per_m2": 21.1, "asymmetry": 0, "Vzz_axis": "along a"}}}, "ground_state": {"method": "r²SCAN", "program": "dft", "energy_above_hull_meV_per_atom": 15, "magnetic_order": "none"}, "notes_on_the_results": {"notes": ["The parameters are for atoms at rest. Velocities are for the γ ray of 77.3 keV. The splitting has the sign of eQVzz, for the ground level's tabulated quadrupole moment Q of +547 mb (Stone, IAEA, INDC(NDS)-0833, 2021).", "At Au the isomer shift comes out as +5.59 mm/s.", "At Au, a coarser mesh of k-points changes the quadrupole splitting by 0.13 mm/s.", "By Löwdin's projections in the DFT code, Au's d orbitals hold 9.76 electrons, and dxy + dx²−y² − (dxz + dyz)/2 − dz² is −0.02, with z along the axis of Vzz. These counts move charge from anions to cations, so they compare only between sites with like neighbours, and to about 0.03 electron. A positive imbalance makes Vzz more positive, but uneven p orbitals, which aren't counted, often outweigh it.", "The isomer shift is against a source in Pt, from the density at the nucleus by a straight line that is fitted to the measured shifts of 12 sites. It misses those by nearly a fifth of their range, so the shift isn't given as a value.", "The remaining notes are on the crystal's structure and ground state.", "Another structure of this formula, one from Alexandria in space group Cm, lies 13 meV per atom below the crystal."]}, "run_times": {"this_property": ["r²SCAN single point with electric field gradients (12 atoms, 600 k-points): 58 s on 4 vCPUs (Intel Xeon).", "r²SCAN single point with electric field gradients on a coarser k-mesh as a check (12 atoms, 288 k-points): 84 s on 4 vCPUs (Intel Xeon).", "r²SCAN single point (12 atoms, 288 k-points): 9 s on 16 vCPUs (AMD EPYC).", "Together these used 12 vCPU-minutes."]}}